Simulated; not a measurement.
{"formula": "CoPt", "space_group": "C2/m", "property": "relaxed structure and formation energy", "method": {"name": "r²SCAN", "program": "dft", "known_error": "On magnetic metals in our tests, it missed measured formation enthalpies by 0.08 eV per atom and volumes by 2% on average. Its competing phases and elements may have used any of our builds. Put on one zero, their energies agreed within 0.13 meV per atom in nine of ten, but about one magnetic run in fifty ended in another state."}, "notes": ["A learned potential took the relaxation's first steps, and DFT finished it. No distortion of lower symmetry was looked for, except any that an order of spins or orbitals brings, so the crystal may be unstable against one.", "The values with spin–orbit coupling rest on a further run, with no atom moved and the spins started along c. All the others leave it out.", "The hull is built from a list of measured and predicted phases of these elements, in the same method. Most of those were relaxed by a learned potential and then loosely by DFT, which in a few left the potential's cell as it was.", "In our tests the cohesive energies of 22 transition metals missed by 0.4 eV per atom on average, and a compound carries its elements' errors in proportion.", "The states at the Fermi level are averaged over about 0.1 eV.", "The formation energy is relative to ferromagnetic fcc Co (lower in r²SCAN than its usual form) and fcc Pt.", "r²SCAN puts the magnetic metals Cr, Fe and Co too low in energy beside many of their compounds, so one that has been made can seem unstable, most of all where that element is among its competing phases. In our tests, the formation energies of CoSb, Co₂P, Zr₂Co, HfCo₂, FeGe, FeSi and Cr₃Si lay about 0.1 to 0.2 eV per atom above measured ones, but those of Pt's alloys with Cr or Fe (CrPt₃, FePt, FePt₃ and Fe₃Pt) lay about as far below.", "r²SCAN can give a metal moments that are too large, or that the real one lacks, and can choose the wrong order."], "structure": {"cell": {"a": 9.505, "b": 2.678, "c": 4.575, "beta": 114.11}, "sites": [["Co", "4i", 0.1347, 0, 0.309], ["Pt", "4i", 0.3827, 0, 0.2011]], "relaxed_in": "r²SCAN", "before_relaxation": {"source": "a calculated one from the Alexandria database", "space_group": "C2/m", "cell": {"a": 9.617, "b": 2.705, "c": 4.587, "beta": 114.7}, "sites": [["Co", "4i", 0.1346, 0, 0.309], ["Pt", "4i", 0.3823, 0, 0.2008]]}}, "values": {"formation_energy_eV_per_atom": -0.084, "energy_above_hull_meV_per_atom": 54, "cohesive_energy_eV_per_atom": 5.29, "band_gap_eV": 0.0, "states_at_fermi_level_per_eV_per_atom": 0.74, "unenhanced_sommerfeld_coefficient_mJ_per_K2_per_mol_of_atoms": 1.75, "density_g_per_cm3": 15.87, "volume_Å3_per_atom": 13.29, "magnetic_order": "ferromagnetic", "kind_of_order_is_decided_in_this_method": true, "net_moment_μB_per_formula_unit": 2.44, "formation_energy_with_spin_orbit_eV_per_atom": -0.074, "band_gap_with_spin_orbit_eV": 0.0, "states_at_fermi_level_with_spin_orbit_per_eV_per_atom": 0.77, "dimensions_of_bonding": 3, "is_polar": false, "nearest_neighbours_Å": {"Co–Co": 2.55, "Co–Pt": 2.6}, "neighbours": {"Co": "5 Co (2 at 2.55, 2 at 2.68 and 1 at 2.94 Å) and 7 Pt at 2.60 to 2.67 Å [anticuboctahedron]", "Pt": "7 Co at 2.60 to 2.67 Å and 5 Pt (2 at 2.68, 1 at 2.73 and 2 at 2.78 Å) [anticuboctahedron]"}, "lowest_mixture_of_other_formulas": [{"formula": "CoPt2", "space_group": "I4/mmm", "share_of_atoms": 0.6, "formation_energy_eV_per_atom": -0.152, "structure_is_from": "Alexandria"}, {"formula": "Co3Pt", "space_group": "P6_3/mmc", "share_of_atoms": 0.4, "formation_energy_eV_per_atom": -0.117, "structure_is_from": "the Materials Project"}], "energy_above_that_mixture_meV_per_atom": 54}, "measured": ["Measured on PtCo (phase not stated): band gap 0 eV (metallic, no gap).", "Measured on CoPt (P4/mmm): band gap 0 eV (metallic, no gap).", "Measured on CoPt (P4/mmm): density 15.5 g/cm³.", "Measured on PtCo (P4/mmm): density 15.5 g/cm³ (equiatomic permanent-magnet alloy).", "Measured on CoPt (P4/mmm): formation enthalpy -25 kJ/mol (thermochemical compilation).", "Measured on CoPt (P4/mmm): formation enthalpy -26.8 kJ/mol (ordered).", "Measured on CoPt (tetragonal, P4/mmm): saturation moment per atom 1.18 μB (low temperature).", "Measured on CoPt (tetragonal, P4/mmm): saturation moment per atom 1.18 μB.", "Measured on CoPt (L1_0, P4/mmm): saturation moment per atom 0.95 μB (sample only partially ordered, neutron diffraction).", "Measured on CoPt (P4/mmm): volume 13.34 Å³/atom (diffraction)."], "notes_on_the_results": {"notes": ["Another structure of this formula, a measured one (COD 1525472) in space group P4/mmm, lies 52 meV per atom below the crystal. That structure has a formation energy of −0.136 eV per atom and 13.3 Å³ per atom, and is listed with 2 atoms in its primitive cell. On its own mesh of k-points, that structure's gap is zero in r²SCAN."]}, "run_times": {"relaxation_and_ground_state": ["The learned potential PET-OMat, first guess at the structure, which DFT may not use (4 atoms): 8 s on 4 vCPUs (Intel Xeon).", "r²SCAN single point, 9 runs: from 6 s (4 atoms, 160 k-points, spin-polarised) to 17 s (4 atoms, 648 k-points, spin-polarised, light settings) on 4 vCPUs (AMD EPYC), summing to 1.8 min.", "r²SCAN single point, 10 runs (spin-polarised): from 6 s (8 atoms, 384 k-points, light settings) to 21 s (8 atoms, 900 k-points) on 16 vCPUs, summing to 2.3 min.", "r²SCAN relaxation, 7 runs (spin-polarised): from 14 s (4 atoms, 768 k-points, 6 steps) to 1.9 min (8 atoms, 378 k-points, 12 steps) on 16 vCPUs (AMD EPYC), summing to 5.5 min.", "r²SCAN single point with band energies, 2 runs (4 atoms, 4,320 k-points, bands at 551 k-points, spin-polarised): 31 to 35 s each on 16 vCPUs.", "r²SCAN single point with density of states (4 atoms, 3,159 k-points, spin-polarised): 39 s on 16 vCPUs (AMD EPYC).", "r²SCAN+SOC single point with density of states (4 atoms, 3,159 k-points): 55 s on 16 vCPUs (AMD EPYC).", "Together these used 2.9 vCPU-hours."]}}